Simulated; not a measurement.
{"what": "Modifying a surface, as before an etch: added HF, on Si(100)-(2×1), with one H on each dimer atom", "coverage": "1 HF molecule in the cell, which is 0.8 per nm², or 1/8 for each (1×1) cell of the unreconstructed face", "series": "The coverage changes, through 1, 2, 3, 4 and 6 in the cell.", "method": "Plane-wave PAW DFT in our DFT code, with a smooth cutoff centred on 570 eV, a Γ-centred 3×3 mesh, a dipole correction, and Gaussian smearing of 0.02 eV, extrapolated to zero. Slabs and gases were relaxed in r²SCAN+rVV10. RPBE, rev-vdW-DF2 and HSE06 are single points on the r²SCAN+rVV10 structures and lattice, and of those only rev-vdW-DF2 has dispersion. The cell keeps the untreated lattice, so a modified layer can be strained. Energies have no zero-point, thermal or spin–orbit terms, and none is a barrier. Each slab's energy had a search for lower electronic states, spin-polarised ones included (a lighter one in HSE06). Each gas is the lowest of a few shapes, in each functional's own lowest spin, which needn't be the measured ground state.", "starting_surface": "H₂₄Si₅₆, over 118.2 Å². The slab was cut from the bulk crystal, with 7 atomic layers and an H-capped back. The lowest 2 layers and their H are held. This is the flat monohydride, whereas a wafer that was last cleaned in HF is rougher and richer in H.", "search": "Basin hopping with short anneals, on the learned potentials PET-MAD-XS and PET-MAD-S (1.6), which have no spin, tried 3,986 structures, with the added atoms on the surface, in its bonds and beneath it. The lowest structures on like materials and with other added elements were also tried here, first on a learned potential. The surface's own atoms could move, but none was added or lost. A structure didn't count if a molecule had come off (but for a hydride that hydrogen bonds hold), if two like added atoms had bonded, if one lay among the held atoms, or if it stood over 6 Å above the starting top. DFT calculated 8 of them and relaxed 3, with PET-MAD-S choosing the optimiser's steps. The lowest in this cell needn't be the real surface's form, nor one that it can reach.", "known_errors": "This kind's check against measurements passed for structures, and missed for energies and levels. In r²SCAN+rVV10, 25 bond lengths of adatoms on metals, Si and Ge were off by a mean 1.3% (0.03 Å), and the commonest site was right in all 30 layers, though for I on Ni(100) the lowest structure was a rebuilt one, and not the measured overlayer. It overbound H, O, Cl and I on metals by a mean 12% of the bond to the free atom (0.41 eV in 14 cases, against a mark of 8%), and by 28% in the four with a halogen. On those 14, rev-vdW-DF2 erred by 12% and RPBE by 5%. They take the lowest calculated coverage, which can be below the measured one. In r²SCAN+rVV10, eight changes of a work function, ionisation energy or electron affinity were off by a mean 38% (0.51 eV, against a mark of 25%), and 11 of 12 measured signs were right. The largest error was 87% (2.6 eV), for O on diamond, where the search found a rebuilt layer that the real surface needn't have. No binding energy was checked on a semiconductor. Against nine measured enthalpies of reactions among main-group gases, the bare electronic energies were off by a mean 2% (0.16 eV) in r²SCAN+rVV10, 8% in RPBE, 5% in rev-vdW-DF2 and 2% in HSE06. Against four of tungsten's fluorides, which also lack spin–orbit coupling, r²SCAN+rVV10 overbound by a mean 7% (0.9 eV). Removal energies haven't been checked against measurements, and aren't etch rates. They can jump by several eV between coverages, with how well the hole heals. Of about 1,600 whose remaining atoms another calculation also reached, a fifth were over 10% lower with the rest in its lowest known form. RPBE's removal energies can be far below the others'. In one test each on Si, TiN and HfO₂, relaxing the slabs in RPBE at its own volume raised them by 1, 5 and 19% (up to 0.65 eV), which closed under a fifth of that difference. A second search, twice as hard and from another seed, ended over 0.05 eV a cell above or below the first in 3 of 78 plain overlayers, and in 33 of 76 rebuilt layers. Those 33 differed by a median 3% of the mean reaction energy (0.04 eV), and four by over 10%. On the same structures and one k-point, VASP differed from our DFT code by a mean 0.7% in both 173 reaction energies (0.01 eV) and 100 removal energies (0.03 eV). Lower structures can still have been missed. A rebuilt layer's shift of levels depends on the structure that its search ended in, which all the methods share. In 76 such layers a second search moved it by a mean 22% (0.24 eV) in r²SCAN+rVV10, and by up to 2 eV, with a change of sign. It moved 78 plain overlayers' shifts by a mean 4%, and seven of those by 0.05 to 0.5 eV.", "lowest_structure_in_r²SCAN+rVV10": "Back bonds broken in the cell: 1. Added atoms that lie beneath a neighbour: 0. Still whole: 0 of the 1 HF.", "reaction_energies_eV (negative is downhill)": [{"reaction": "HF(g) → HF(surface, split or whole)", "mean_from_the_starting_surface": {"r²SCAN+rVV10": -1.25, "RPBE": -0.74, "rev-vdW-DF2": -1.15, "HSE06": -0.95}, "methods_on_its_sign": "they agree"}], "taking_off_an_atom": {"about": "The energy to take one atom of the surface into the gas, alone or with ligands from within 5 Å. PET-MAD-S ranked up to 12 unlike atoms that have enough within that reach, mostly with only their own and the nearest others, and DFT relaxed what the easiest of those left behind. That had no further search, so each value is an upper bound on its reaction's energy in this cell. A lone atom was taken from a modified site. Bonds and moves are net changes, since a like atom can drop into the hole. Only these products were tried.", "from_this_surface": [{"leaves_as": "SiHF(g)", "its_unpaired_electrons_in_r²SCAN+rVV10": 0, "energy_eV": {"r²SCAN+rVV10": 4.32, "RPBE": 3.23, "rev-vdW-DF2": 3.77, "HSE06": 4.05}, "methods_on_the_sign": "they agree", "bonds_cut": {"Si–Si": 2}, "its_ligands": "It had 2 of its 2 ligands already.", "atoms_tried": 5, "largest_move_of_the_rest_Å": 0.55}], "from_the_starting_surface": [{"leaves_as": "SiH(g)", "its_unpaired_electrons_in_r²SCAN+rVV10": 1, "energy_eV": {"r²SCAN+rVV10": 6.92, "RPBE": 6.04, "rev-vdW-DF2": 6.48, "HSE06": 6.86}, "methods_on_the_sign": "they agree", "bonds_cut": {"Si–Si": 3}, "its_ligands": "It had 1 of its 1 ligand already.", "atoms_tried": 3, "largest_move_of_the_rest_Å": 1.04, "with_the_rest_in_its_lowest_known_form": {"about": "Another calculation reached a lower structure of the remaining atoms, by taking SiI off the surface with H replaced by I (1 in the cell). Getting there from this one may take several hops, which weren't calculated.", "energy_eV": {"r²SCAN+rVV10": 6.76, "RPBE": 5.9, "rev-vdW-DF2": 6.31, "HSE06": 6.73}}}]}, "the_modified_layer": {"about": "All in r²SCAN+rVV10, as means over each group. For the surface's own atoms, two numbers are the values before and after the modification. Bonds are judged by distance. A back bond joins two of the starting surface's atoms, other than H and terminal groups, and counts as broken once it's 25% longer or another atom has gone into it. ICOHP (more negative for a stronger covalent bond, and not a bond energy) and the bond order ICOBI come from our DFT code's own, still provisional projection, and compare only between bonds of the same elements. Bader's charges are left out where their basins are in doubt. Löwdin's depend on the projection, and show only trends.", "added_atoms": [{"atoms": "1 F, bonded to 1 Si", "height_over_those_Å": 1.33, "Bader_charge_e": -0.89, "Löwdin_charge_e": -0.48, "F–Si": {"length_Å": 1.609, "ICOHP_eV": -7.99, "ICOBI": 0.65}}, {"atoms": "1 H, bonded to 1 Si", "height_over_those_Å": 0.53, "Bader_charge_e": -0.67, "Löwdin_charge_e": -0.07, "H–Si": {"length_Å": 1.493, "ICOHP_eV": -5.99, "ICOBI": 0.94}}], "lowest_and_highest_added_atom_over_the_starting_top_Å": [-0.75, 0.01], "mean_distance_to_the_nearest_like_added_atom_Å": {"H": 10.87, "F": 10.87}, "the_surface's_atoms": [{"atoms": "1 Si, bonded to 1 F of the added atoms", "rise_Å": 0.08, "Bader_charge_e": [0.68, 1.46], "change_of_Löwdin_charge_e": 0.66, "back_bonds_an_atom": {"before": 3.0, "kept": 2.0, "broken": 1.0}, "kept_back_bonds": {"to": "Si", "length_Å": [2.356, 2.349], "ICOHP_eV": [-5.49, -5.69], "ICOBI": [0.941, 0.915]}}, {"atoms": "1 Si, bonded to 1 H of the added atoms", "rise_Å": 0.11, "Bader_charge_e": [0.68, 1.39], "change_of_Löwdin_charge_e": 0.12, "back_bonds_an_atom": {"before": 3.0, "kept": 2.0, "broken": 1.0}, "kept_back_bonds": {"to": "Si", "length_Å": [2.356, 2.349], "ICOHP_eV": [-5.49, -5.52], "ICOBI": [0.941, 0.951]}}], "broken_back_bonds_in_the_cell": 1}, "levels_eV": {"about": "The edges are the highest filled and lowest empty levels on the mesh, from the vacuum over the top face. The whole slab's are often states of its untreated back, so the upper half's take only levels with a third or more of their weight above about the starting slab's middle, and can jump by 1 eV or more as a level crosses that share. They are a thin slab's, which may be surface states, and aren't the bulk's ionisation energy or electron affinity.", "edges": {"r²SCAN+rVV10": {"before": {"whole_slab": [-5.22, -3.77], "upper_half": [-5.22, -3.77]}, "after": {"whole_slab": [-5.38, -3.92], "upper_half": [-5.38, -3.92]}}, "HSE06": {"before": {"whole_slab": [-5.46, -3.59], "upper_half": [-5.46, -3.59]}, "after": {"whole_slab": [-5.63, -3.74], "upper_half": [-5.63, -3.74]}}}, "rise_of_the_vacuum_level_over_the_held_atoms'_potential": {"r²SCAN+rVV10": 0.16, "RPBE": 0.14, "rev-vdW-DF2": 0.15, "HSE06": 0.17}}, "other_structures": {"others_that_r²SCAN+rVV10_relaxed_to_within_0.01_to_0.2_eV_a_cell": 1}, "structure": {"about": "Relaxed in r²SCAN+rVV10, in Cartesian Å, and without its 52 deepest atoms.", "cell": [[10.872, 0.0, 0.0], [0.0, 10.872, 0.0], [0.0, 0.0, 30.0]], "added": ["F 10.38 8.65 12.35", "H 7.06 1.09 11.59"], "others": ["H 8.01 5.56 12.35", "H 2.60 0.14 12.35", "H 0.14 2.60 12.34", "H 5.56 8.01 12.34", "H 2.87 5.29 12.33", "H 5.30 2.86 12.33", "H 8.70 10.32 12.22", "H 1.15 7.01 11.51", "Si 8.05 0.10 11.06", "Si 0.15 8.00 11.03", "Si 7.64 5.94 10.95", "Si 2.21 0.51 10.95", "Si 5.94 7.65 10.95", "Si 0.50 2.21 10.95", "Si 3.23 4.92 10.93", "Si 4.93 3.22 10.93", "Si 9.56 1.32 9.73", "Si 6.83 9.47 9.73", "Si 9.46 6.83 9.73", "Si 1.33 9.57 9.73", "Si 4.16 6.72 9.72", "Si 1.44 4.00 9.72", "Si 4.00 1.43 9.72", "Si 6.72 4.16 9.72", "Si 8.16 2.75 8.45", "Si 5.41 10.86 8.45", "Si 10.87 5.41 8.45", "Si 2.75 8.16 8.45"]}, "run_times": ["r²SCAN+rVV10 relaxation of the starting surface in our DFT code, with other functionals' single points (80 atoms): 309 s on 16 vCPUs (AMD EPYC).", "r²SCAN+rVV10 relaxations of a gas in our DFT code, with other functionals' single points, 3 runs (2 to 3 atoms): 538 to 1,851 s each on 8 vCPUs (AMD EPYC).", "relaxations with the treatment undone, on the learned potential PET-MAD-S (1.6): 23 s on 16 vCPUs (Intel Xeon 6975P-C).", "r²SCAN+rVV10 relaxations of the surfaces that products leave behind, in our DFT code, with other functionals' single points, 2 runs (78 to 79 atoms): 731 to 842 s each on 16 vCPUs (AMD EPYC).", "HSE06 single points in our DFT code, from r²SCAN+rVV10's states, 2 runs (80 to 82 atoms): 49 to 55 s each on one H200.", "a look for atoms to remove, on the learned potential PET-MAD-S (1.6), 2 runs: 27 to 50 s each on 16 vCPUs (AMD EPYC).", "basin hopping on the learned potentials PET-MAD-XS and PET-MAD-S (1.6), 2 runs (82 atoms): 610 to 875 s each on 16 vCPUs (AMD EPYC).", "r²SCAN+rVV10 relaxations of a coverage's candidates in our DFT code, with other functionals' single points (82 atoms): 783 s on 16 vCPUs (AMD EPYC).", "relaxations with a learned potential, and not DFT, 2 runs (82 atoms): 1 s each on one shared H100."]}